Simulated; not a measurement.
{"formula": "Rb4(O2)2Cl", "space_group": "P2/m", "property": "band gap", "method": {"name": "HSE06, without phonons or spin–orbit coupling", "program": "dft", "known_error": "We have no test on such magnets, and in our tests on 44 magnetic insulators of 3d metals HSE06 missed the measured gap by 0.7 eV on average."}, "notes": ["Whether the gap is direct is judged in the zone of the magnetic cell, which is twice as large as the crystal's primitive cell and folds its bands.", "The remaining notes are on the crystal's structure and ground state.", "r²SCAN+rVV10 can choose the wrong magnetic order, or give one to a crystal that really has none."], "caution": "The crystal's structure or ground state is in some doubt; see the notes after the results.", "values": {"band_gap_eV": 1.78, "gap_type": "direct", "least_direct_gap_eV": 1.78, "sizes_of_the_largest_moments_within_atomic_spheres_μB": {"O": 0.32}}, "structure": {"cell": {"a": 7.34, "b": 4.188, "c": 8.034, "beta": 105.58}, "sites": [["Rb", "2m", 0.1845, 0, 0.6909], ["Rb", "2n", 0.2668, 0.5, 0.222], ["Cl", "1a", 0, 0, 0], ["O", "2n", 0.0693, 0.5, 0.4475], ["O", "2n", 0.425, 0.5, 0.9311]], "relaxed_in": "r²SCAN+rVV10", "starting_structure": "a calculated one from the Alexandria database"}, "ground_state": {"method": "r²SCAN+rVV10", "program": "dft", "energy_above_hull_meV_per_atom": 92, "band_gap_eV": 0.27, "magnetic_order": "antiferromagnetic", "kind_of_order_is_decided_in_this_method": false}, "notes_on_the_results": {"notes": ["The remaining notes are on the crystal's structure and ground state.", "The magnetic order is undecided, since the lowest states are too close to rank with confidence.", "The gap depends on the order: in r²SCAN+rVV10 and on the same k-points, another state, with a net moment of 1.0 μB per formula unit, has a gap that is 0.09 eV narrower."]}, "run_times": {"this_property": ["HSE06 single point with band energies, 2 runs (18 atoms, 24 k-points, bands at 5 k-points, spin-polarised): 49 to 60 s each on 16 vCPUs (Intel Xeon)."]}}